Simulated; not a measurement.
{"formula": "Na5Pr4Si4O16F", "space_group": "I-4", "property": "dielectric response", "method": {"name": "r²SCAN perturbation theory, at 0 K", "program": "our DFT code", "known_error": "In our tests against measurements, in r²SCAN, electronic permittivities of main-group and closed-shell compounds were typically 4% too high (65 crystals), and static ones under 20 were 4% off (85, mostly measured at room temperature); in oxides with 4f in the core, three electronic ones were within 7% and four static ones under 30 were 1 to 22% off."}, "notes": ["The indices and the reflectance, at normal incidence, hold well below the gap and above the vibrations, and the polarisability is by Clausius and Mossotti's relation. A single permittivity is a mean over directions, and the single index and the reflectance follow from the mean electronic permittivity. The principal indices are listed lowest first, and the birefringence is their spread.", "Tensors have x along a and y in the plane of a and b, and a Born tensor is that of the atom at its site's listed position, with a row for each direction of the field. An element's sites are numbered in the structure's order.", "The listed frequencies are harmonic, at Γ and transverse, with each degenerate set given once. Stability away from Γ wasn't calculated.", "The static permittivity is for a cell that keeps its shape, so it leaves out any part from a piezoelectric strain.", "The remaining notes are on the crystal's structure and ground state.", "Pr is calculated as trivalent, with its 4f electrons held in the core, so their moment and levels are left out. Its PAW file is pslibrary's, regenerated with an added f projector that was set by agreement with VASP.", "Pr's filled 4f level can really lie above the anions' bands, and narrow the gap greatly.", "The gap in r²SCAN is usually too narrow, unless a real 4f level lies inside it."], "structure": {"cell": {"a": 12.019, "c": 5.495}, "sites": [["Na", "2a", 0, 0, 0], ["Na", "8g", 0.0885, 0.3947, 0.4839], ["Pr", "8g", 0.1177, 0.8155, 0.48], ["Si", "8g", 0.1008, 0.2478, 0.991], ["O", "8g", 0.0371, 0.2183, 0.7378], ["O", "8g", 0.0452, 0.1832, 0.22], ["O", "8g", 0.1052, 0.3825, 0.0333], ["O", "8g", 0.2018, 0.7715, 0.0493], ["F", "2b", 0, 0, 0.5]], "relaxed_in": "r²SCAN", "starting_structure": "a calculated one from the Materials Project"}, "values": {"static_permittivity": 12.6, "electronic_permittivity": 3.01, "ionic_permittivity": 9.63, "refractive_index": 1.73, "principal_refractive_indices": [1.731, 1.731, 1.741], "birefringence": 0.01, "reflectance_below_the_gap": 0.072, "electronic_polarisability_Å3_per_formula_unit": 38.0, "static_permittivity_tensor": [[10.5, 0, 0], [0, 10.5, 0], [0, 0, 16.8]], "electronic_permittivity_tensor": [[3.0, 0, 0], [0, 3.0, 0], [0, 0, 3.03]], "born_charges_e": [{"site": "Na1", "mean": 1.14, "tensor": [[1.14, 0.01, 0], [-0.01, 1.14, 0], [0, 0, 1.15]]}, {"site": "Na2", "mean": 1.15, "tensor": [[1.18, 0.06, 0], [0.08, 1.19, 0], [-0.01, 0.01, 1.07]]}, {"site": "Pr", "mean": 3.81, "tensor": [[4.22, -0.17, -0.15], [-0.16, 3.53, 0.02], [-0.09, -0.08, 3.68]]}, {"site": "Si", "mean": 2.9, "tensor": [[2.72, 0.44, 0], [0.4, 2.6, 0.11], [-0.11, -0.09, 3.36]]}, {"site": "O1", "mean": -2.04, "tensor": [[-2.34, -0.04, -0.58], [-0.06, -1.31, -0.44], [-0.55, -0.41, -2.46]]}, {"site": "O2", "mean": -2.0, "tensor": [[-2.21, -0.17, 0.4], [-0.11, -1.35, 0.42], [0.42, 0.5, -2.44]]}, {"site": "O3", "mean": -1.79, "tensor": [[-1.9, -0.19, 0.01], [-0.14, -2.12, -0.12], [0.03, -0.12, -1.35]]}, {"site": "O4", "mean": -1.96, "tensor": [[-1.87, 0.29, 0.31], [0.21, -2.08, 0.02], [0.32, 0, -1.93]]}, {"site": "F", "mean": -1.41, "tensor": [[-1.67, -0.04, 0], [0.04, -1.67, 0], [0, 0, -0.9]]}], "infrared_active_frequencies_cm-1": [55, 76, 98, 101, 116, 118, 124, 136, 147, 147, 155, 158, 171, 186, 188, 201, 211, 225, 225, 225, 241, 263, 275, 287, 296, 314, 377, 387, 401, 426, 497, 500, 514, 528, 552, 552, 835, 841, 883, 887, 925, 927, 947, 957], "permittivity_that_each_adds": [1.57, 0.01, 0.68, 0.05, 0.1, 0.09, 0.35, 0.78, 0.05, 0.54, 0.01, 0.04, 0.6, 0.98, 0.3, 0.23, 0.7, 0.23, 0.03, 0.28, 0.2, 0.12, 0.3, 0.15, 0.37, 0.01, 0.0, 0.0, 0.0, 0.01, 0.0, 0.28, 0.05, 0.02, 0.01, 0.01, 0.0, 0.06, 0.12, 0.0, 0.0, 0.21, 0.1, 0.0], "other_optical_frequencies_cm-1": [95, 99, 115, 137, 154, 164, 177, 189, 210, 231, 247, 313, 383, 400, 504, 509, 530, 830, 888, 923, 957], "highest_polar_longitudinal_frequency_cm-1": 1028}, "ground_state": {"method": "r²SCAN", "program": "our DFT code", "energy_above_hull_meV_per_atom": 0, "magnetic_order_without_4f_moments": "none"}, "notes_on_the_results": {"notes": ["Of the 9.63 that the ions add to the mean permittivity, 1.57 comes from the vibration at 55 cm⁻¹ (kinetic energy 56% Na, 16% O, 13% Pr and 11% F), 0.98 from that at 186 cm⁻¹ (55% O and 28% Pr) and 0.78 from that at 136 cm⁻¹ (82% Na). The polar vibrations' mean frequency, weighted by what each adds and taken over inverse squares, is 109 cm⁻¹.", "The lowest optical vibration's kinetic energy is 56% Na, 16% O, 13% Pr and 11% F, and the highest one's 58% O and 41% Si."]}, "run_times": {"this_property": ["Our DFT code, r²SCAN DFPT Γ-point phonons, permittivity and Born charges with their ground state (30 atoms, 24 k-points): 25 min on 16 vCPUs (Intel Xeon)."]}}